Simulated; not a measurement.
{"formula": "LaRu2C2", "space_group": "Fddd", "property": "plasma frequency and Fermi velocity", "method": {"name": "r²SCAN", "program": "The DFT code and BoltzTraP2 26.3.1", "known_error": "In our tests on 28 metals, its plasma frequencies missed the measured ones by 13% in the median and were mostly too high, most of all in the magnets Fe and FeSn, at 1.7 and 2.6 times the measured."}, "notes": ["BoltzTraP2 interpolated the bands from 636 irreducible k-points. The sums over the Fermi surface are at 300 K, without spin–orbit coupling. The plasma frequency is Drude's, unscreened. All electrons are taken to have one mean free path λ, which isn't calculated. Correlations that make electrons heavier are left out."], "structure": {"origin_choice": 2, "cell": {"a": 6.325, "b": 9.115, "c": 9.791}, "sites": [["La", "8a", 0.125, 0.125, 0.125], ["Ru", "16g", 0.125, 0.125, 0.4894], ["C", "16f", 0.125, 0.4438, 0.125]], "relaxed_in": "r²SCAN", "starting_structure": "a calculated one, made by putting other elements into a structure from the Materials Project or the Crystallography Open Database and relaxing it with the learned potential PET-OMat"}, "values": {"plasma_frequency_eV": 3.42, "rms_fermi_velocity_1e5_m_per_s": 3.56, "resistivity_times_mean_free_path_1e-16_ohm_m2": 16.7, "lowest_plasma_frequency_eV": 2.62, "highest_plasma_frequency_eV": 4.15, "resistivity_times_mean_free_path_along_best_axis_1e-16_ohm_m2": 11.8, "resistivity_times_mean_free_path_along_worst_axis_1e-16_ohm_m2": 26.5}, "ground_state": {"method": "r²SCAN", "program": "dft", "energy_above_hull_meV_per_atom": 40, "magnetic_order": "none"}, "notes_on_the_results": {"notes": ["The plasma frequency is 4.15 eV along a, 3.30 along b and 2.62 along c, with a root mean square of 3.42. On their own k-mesh, these sums have 0.50 states per eV and atom at the Fermi level.", "The resistivity times λ is 11.8 × 10⁻¹⁶ Ω m² along a, 17.3 along b and 26.5 along c, with a harmonic mean of 16.7."]}, "run_times": {"this_property": ["r²SCAN single point with band energies, 5 runs (10 atoms, 7×7×7 k-mesh): from 9 s (bands at 99 k-points) to 16 s (bands at 636 k-points) on 16 vCPUs (AMD EPYC), summing to 62 s.", "BoltzTraP2, band interpolation and Boltzmann transport, 3 runs (10 atoms, 5 bands): from 4 s (99 irreducible k-points) to 6 s (636 irreducible k-points) on 4 vCPUs (AMD EPYC), summing to 14 s.", "Together these used 17 vCPU-minutes."]}}